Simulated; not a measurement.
{"formula": "ZnS", "space_group": "P6_3mc", "property": "spontaneous polarisation and its reversal", "method": {"name": "r²SCAN, by the Berry phase along a path from a relaxed non-polar structure, at 0 K", "program": "The DFT code, with our own scripts for that structure, the path, the branch and the barrier", "known_error": "The error of these figures isn't known, since our tests against measurement counted no such run."}, "notes": ["Of four far references that were found, DFT was given only the two that a learned potential, PET-OMat, chose after relaxing each itself. No value here is the potential's.", "The search can miss a real ferroelectric, as in our tests it did NaNO₂, which reverses by turning its groups.", "The remaining notes are on the crystal's structure and ground state.", "The gap in r²SCAN is typically 20 to 30% too narrow, by our tests."], "caution": "Some of these results are doubtful; see the notes after them.", "structure": {"cell": {"a": 3.81, "c": 18.689}, "sites": [["Zn", "2a", 0, 0, 0], ["Zn", "2b", "1/3", "2/3", 0.1668], ["Zn", "2b", "1/3", "2/3", 0.8332], ["S", "2a", 0, 0, 0.1251], ["S", "2b", "1/3", "2/3", 0.2916], ["S", "2b", "1/3", "2/3", 0.9581]], "relaxed_in": "r²SCAN", "starting_structure": "a calculated one from the Materials Project"}, "values": {"spontaneous_polarisation_μC_per_cm2": null, "switching_barrier_upper_bound_meV_per_atom": null, "polar_well_depth_upper_bound_meV_per_atom": null, "ideal_switching_field_upper_bound_MV_per_cm": null}, "ground_state": {"method": "r²SCAN", "program": "dft", "energy_above_hull_meV_per_atom": 0, "magnetic_order": "none"}, "notes_on_the_results": {"notes": ["This run failed a check, so its figures are only in these notes, as calculated, and aren't given as values. The route that was found is so long and so high that it says little of the crystal's own polarisation.", "The polarisation came out as 63.7 μC/cm², along +c. The polarisation is the change from the reference, a non-polar structure halfway to the reversed crystal, on the one branch that the Berry phase follows over 11 points of a path from there to the crystal, which are interpolated and not relaxed. It is the charge that this route carries, and one that moves other atoms, or turns whole molecules, can give another size or the opposite sign.", "Relaxed with its symmetry held, the reference has space group P6_3/mmc, and came out 176 meV per atom above the crystal.", "With its own axes and origin, it has a = 3.944 Å and c = 17.68 Å, with Zn at 2c (1/3, 2/3, 0.25), Zn at 4f (1/3, 2/3, 0.5844), S at 2d (1/3, 2/3, 0.75) and S at 4f (1/3, 2/3, 0.0835).", "From the reference to the crystal, the crystal's sites move along the polarisation by Zn1 +0.78, Zn2 +0.80, Zn3 +0.76, S1 +0.01, S2 0.00 and S3 0.00 Å, measured from the mean of the S atoms. The largest shift in any direction is 1.57 Å, of Zn.", "Barrier to reversal: at most 348 meV per atom, at 46% of the way from the crystal to the reference. The points between the two are interpolated and not relaxed, so the hump may be far smaller or absent on a better path, and another route could be easier. Without the hump, the barrier would be the reference's own height.", "Ideal switching field: at most 181 MV/cm, from the path's steepest slope of the energy against the polarisation, with the whole crystal turning over at once. Real crystals switch at far lower fields, by moving the walls between domains, if they don't break down first.", "The path has a gap at every point that was calculated, and the reference's is 1.97 eV.", "Another reference, in space group Cmce, lies 310 meV per atom above the crystal. It gives no polarisation, since it has no gap, or one under 0.15 eV, in r²SCAN (whose gaps are usually too narrow).", "The search found only far references, which take a large shear, or a shift of over 1.2 Å for some atom or 0.56 Å as a root mean square. A real crystal may well not switch by so long a route.", "A path with a barrier of over 300 meV per atom doesn't show that a field could reverse the crystal."]}, "run_times": {"this_property": ["The learned potential PET-OMat, screening of polarisation-switching paths (12 atoms, 4 paths): 22 s on 4 vCPUs (AMD EPYC).", "r²SCAN relaxation, 3 runs (12 atoms): from 9 s (40 k-points, 2 steps) to 28 s (40 k-points, 13 steps) on 4 vCPUs (AMD EPYC), summing to 64 s.", "r²SCAN relaxation, 3 runs (12 atoms): from 9 s (160 k-points, 2 steps) to 15 s (100 k-points, 6 steps) on 16 vCPUs, summing to 33 s.", "r²SCAN single point (12 atoms, 484 k-points): 8 s on 16 vCPUs (AMD EPYC).", "r²SCAN single point with band energies (12 atoms, 40 k-points, bands at 75 k-points): 6 s on 16 vCPUs (AMD EPYC).", "r²SCAN single point with band energies (12 atoms, 40 k-points, bands at 20 k-points): 9 s on 4 vCPUs (AMD EPYC).", "r²SCAN single point with Berry-phase polarisation, 11 runs (12 atoms, 162 k-points): 38 to 83 s each on 4 vCPUs (AMD EPYC), summing to 13 min.", "Together these used 72 vCPU-minutes."]}}